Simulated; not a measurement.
{"title": "First ligand exchange, on β-Si₃N₄(0001) with 6.0 NH₂ and 6.0 NH per nm²: GeBr₄ binds at N–H and loses Br as HBr", "sort": "first ligand exchange", "process": "Steps of this sort occur in a precursor's half-cycle of atomic layer deposition. These molecules and this surface are one of many combinations that were calculated for comparison, and need not be a working process.", "equation": "N–H* + GeBr₄ → N–GeBr₃* + HBr", "notation": "A star marks what is bound to the surface.", "surface": "β-Si₃N₄(0001) with 6.0 NH₂ and 6.0 NH per nm²", "molecules": ["GeBr₄, germanium tetrabromide", "HBr, hydrogen bromide"], "series": [{"series": "on several surfaces: GeBr₄ binds at X–H and loses Br as HBr", "what_changes": "the surface", "here": "β-Si₃N₄(0001) with 6.0 NH₂ and 6.0 NH per nm²"}, {"series": "on β-Si₃N₄(0001) with 6.0 NH₂ and 6.0 NH per nm²: MBr₄ binds at N–H and loses Br as HBr", "what_changes": "the central atom M", "here": "Ge"}, {"series": "on β-Si₃N₄(0001) with 6.0 NH₂ and 6.0 NH per nm²: GeL₄ binds at N–H and loses L as HL", "what_changes": "the ligand L", "here": "Br"}], "method": {"slab": "The slab was cut from the bulk crystal, with five atomic planes. Its lowest layers are held at the bulk's places, and their cut bonds are capped with H. Its top was annealed with the learned potential PET-MAD-S 1.6, and r²SCAN+rVV10 then chose among several forms. The cell has r²SCAN+rVV10's own lattice constants. The crystal's own narrow channels run straight through the slab, to its held back. For this record DFT relaxed all but the 60 held atoms of the slab's 159 (Si₄₅N₆₉H₄₅), in a periodic cell of 13.16 by 13.16 Å at 120° (1.50 nm²) that is 27.5 Å high. Any DFT that went into making the slab beforehand, as for its lattice constants, was done in our DFT code, another plane-wave PAW code.", "dft": "Plane-wave PAW DFT in VASP 6.6.1, with a cutoff of 500 eV, the Γ point alone, Gaussian smearing of 0.01 eV and a dipole correction. Each gas is one molecule in a box, at the same cutoff. The PAW datasets are VASP's Br_GW, Ge_d, H_GW, N_GW_new and Si, whose projectors are applied in real space on slabs. Structures were converged on r²SCAN+rVV10's own forces, to 0.03 eV/Å unless a doubt says otherwise, by our optimiser, in which a learned potential only chooses the next point. Each energy is then a single point from a fresh start, with its total moment held at a whole number. Where a closed shell on a slab had orbitals that polarise easily, or a narrow gap, a start with opposed moments was tried too, and a triplet if that won, if the gap was narrow or, in r²SCAN+rVV10, if one atom had filled and empty levels close together. A molecule with a small gap was tried at other total moments. Other methods began from r²SCAN+rVV10's moments, and on a slab kept an open shell's total. The lowest state is given, and that search can miss a lower one. The values in HSE06-D3(BJ), rev-vdW-DF2 and RPBE are such single points on r²SCAN+rVV10's structures, and not those methods' own minima or saddles. RPBE has no dispersion term, so can put a state that dispersion binds, as it does a large adsorbed molecule, far too high. Short launches in RPBE start each run, seed its spins, and print the charges of r²SCAN+rVV10's orbitals, which they then hold still. Their energies and forces, of which VASP can warn, aren't used.", "search": "Paths were searched with the potential PET-MAD (PET-MAD-S 1.6, learned from r²SCAN without spin), with D3(BJ) added. From 16 choices of reacting atoms it relaxed 229 poses with the bonds half made, tried to climb from 35 of them to saddles, and drove the bonds from 20 other starts, and found 31 paths, repeats included. The choices were of these sorts: at an NH₂ bonded to one Si, with that group's own hydrogen; at an NH₂ bonded to one Si, with the proton brought to an NH bonded to two Si; at an NH₂ bonded to one Si, with the proton brought to an NH₂ bonded to one Si; at an NH bonded to two Si, with that group's own hydrogen; at an NH bonded to two Si, with the proton brought to an NH₂ bonded to one Si; at an NH bonded to two Si, with the proton brought to an NH bonded to two Si. A second learned potential made 147 further searches for saddles and relaxed 200 poses of the adsorbed gas. 6 of the lowest paths were then tried in DFT. The record gives one that runs downhill from the gas if there is one, and otherwise the lowest, preferring those without side reactions. Each saddle has a negative curvature in DFT, and was followed down on both sides. A lower path, or another reaction altogether, may exist. Any barrier between the gas and the path's start wasn't searched for in DFT.", "zero_point_terms": "They are harmonic, from the vibrations of 13 atoms at and around the reacting bonds, with all the others held. Each is for r²SCAN+rVV10's own states, and needn't suit a method whose value is between others. DFT's are from central differences of 0.03 Å, which soften the turning of an X–H, so that a free H₂'s or HF's reads up to about 200i cm⁻¹. "}, "known_errors": ["This sort of step missed our check against measurements. Against 4 measured apparent activation energies, of silanes with silica's OH and of water with Al–CH₃, with zero-point terms added, r²SCAN+rVV10 was off by 0.27 eV on average (31% of their mean size), and too low in 2. On the same structures the error was 0.26 eV (30%) in HSE06-D3(BJ), 0.28 eV (33%) in rev-vdW-DF2, 0.48 eV (56%) in RPBE. Of 5 differences over 0.3 eV between those cases, r²SCAN+rVV10 had the right sign in 3, and was off by 0.45 eV (55%) on average. One reference was measured in supercritical CO₂, and one is our slope through two measured rates. No barrier of a metal precursor, or on a nitride, was checked. As a rough test of energies, one molecule's ligand exchanges in r²SCAN+rVV10 released this share of a whole cycle's measured heat, which includes the film's condensation: 72% for Al₂O₃. These checks, and any counts of repeated searches, are from calculations in our DFT code, another code. On our DFT code's structures for 81 cases, VASP's barriers and energies differed from that code's by a mean 0.016 eV in r²SCAN+rVV10 (1.4% of their mean size), by 0.009 eV or less in HSE06-D3(BJ) and RPBE (under 1%), and by 0.031 eV in rev-vdW-DF2 (3%). In the 38 quickest of 64 cases that were repeated whole, r²SCAN+rVV10's values differed by a median 0.013 eV (1%). But three of those searches ended with another path or site, and had values up to fourfold, or 1.5 eV, apart.", "In 97 random steps of this kind, searched with one potential, a second search with twice the tries found a path more than 0.1 eV lower, or one with no barrier, in 16, where barriers averaged 0.9 eV. Three slower ones hadn't ended, and neither search can find a mechanism that wasn't among its routes.", "In our DFT code, a finer k-mesh moved barriers and reaction energies by under 0.01 eV on average (under 1%), and by 0.17 eV at most.", "Energies are electronic ones, extrapolated to no smearing, with no zero-point, thermal or entropy terms and no spin–orbit coupling. They hold for this slab and coverage, and the slab's size wasn't varied for this case."], "doubts": ["Some of these results are doubtful; see the notes after them."], "reacting_bonds": {"site_and_mechanism": "at an NH₂ bonded to one Si, with the proton brought to an NH bonded to two Si (as the search began, since a pair that it drew together doesn't meet on the path)", "bonds_to_form": ["Ge160–N134"], "bonds_to_break": ["N134–H137", "Ge160–Br162"], "pairs_that_the_search_drew_together": ["H137–Br162", "H137–N104"]}, "outcome": "One saddle was found on the path.", "values": [{"quantity": "barrier, for a later part of the step", "definition": "The energy of the saddle less that of the adsorbed complex. The path itself starts 0.10 eV above the latter, and no barrier between those two was calculated.", "eV": {"r²SCAN+rVV10": 0.63, "HSE06-D3(BJ)": 0.53, "rev-vdW-DF2": 0.76, "RPBE": 1.46}, "agreement": "The slab's 3 methods with dispersion span 0.23 eV, or 37% of r²SCAN+rVV10's value.", "zero_point_term_to_add_eV": {"r²SCAN+rVV10": 0.01}}, {"quantity": "saddle's energy from the gas, for a later part of the step", "definition": "The energy of the saddle less that of the reactants apart. It's negative where the saddle lies below the gas's level.", "eV": {"r²SCAN+rVV10": 0.17, "HSE06-D3(BJ)": -0.07, "rev-vdW-DF2": 0.32, "RPBE": 1.68}, "agreement": "The slab's 3 methods with dispersion disagree on the sign, and span 0.39 eV, or 229% of r²SCAN+rVV10's value. RPBE, without dispersion, has the same sign as r²SCAN+rVV10.", "zero_point_term_to_add_eV": {"r²SCAN+rVV10": 0.02}}, {"quantity": "reverse barrier, for a part of the step", "definition": "The energy of the saddle less that of the path's end.", "eV": {"r²SCAN+rVV10": 0.65, "HSE06-D3(BJ)": 0.67, "rev-vdW-DF2": 0.63, "RPBE": 0.58}, "agreement": "The slab's 3 methods with dispersion span 0.04 eV, or 6% of r²SCAN+rVV10's value.", "zero_point_term_to_add_eV": {"r²SCAN+rVV10": -0.02}}, {"quantity": "largest rise", "definition": "Each method's own largest rise from one state to a later one, between the reactants and the products, among the states that it calculated. In r²SCAN+rVV10 it's from the adsorbed complex to the saddle.", "eV": {"r²SCAN+rVV10": 0.63, "HSE06-D3(BJ)": 0.57, "rev-vdW-DF2": 0.76, "RPBE": 1.68}, "agreement": "The slab's 3 methods with dispersion span 0.19 eV, or 30% of r²SCAN+rVV10's value.", "zero_point_term_to_add_eV": {"r²SCAN+rVV10": 0.01}}, {"quantity": "adsorption energy", "definition": "The energy of the adsorbed complex less that of the reactants apart. It's negative where the gas binds, before it reacts. Only places near the reacting sites were searched.", "eV": {"r²SCAN+rVV10": -0.46, "HSE06-D3(BJ)": -0.6, "rev-vdW-DF2": -0.44, "RPBE": 0.23}, "agreement": "The slab's 3 methods with dispersion agree on the sign, and span 0.16 eV, or 35% of r²SCAN+rVV10's value. RPBE, without dispersion, has the opposite sign to r²SCAN+rVV10.", "zero_point_term_to_add_eV": {"r²SCAN+rVV10": 0.01}}, {"quantity": "reaction energy", "definition": "The energy of the products apart less that of the reactants apart. It's negative where the step releases energy. The surface after was relaxed from this path's end, and may not be in its lowest form.", "eV": {"r²SCAN+rVV10": 0.04, "HSE06-D3(BJ)": -0.17, "rev-vdW-DF2": 0.07, "RPBE": 0.77}, "agreement": "The slab's 3 methods with dispersion disagree on the sign, and span 0.24 eV. RPBE, without dispersion, has the same sign as r²SCAN+rVV10.", "zero_point_term_to_add_eV": {"r²SCAN+rVV10": -0.14}}, {"quantity": "reaction energy before anything leaves", "definition": "The energy of the path's end less that of the reactants apart. At the path's end the acid is a salt, with its proton on N104, 3.5 Å from the halide.", "eV": {"r²SCAN+rVV10": -0.48, "HSE06-D3(BJ)": -0.74, "rev-vdW-DF2": -0.31, "RPBE": 1.1}, "agreement": "The slab's 3 methods with dispersion agree on the sign, and span 0.43 eV, or 90% of r²SCAN+rVV10's value. RPBE, without dispersion, has the opposite sign to r²SCAN+rVV10.", "zero_point_term_to_add_eV": {"r²SCAN+rVV10": 0.04}}, {"quantity": "desorption energy of what leaves", "definition": "The energy of the products apart less that of the path's end. It includes the surface's relaxation afterwards, and no barrier to it was searched for. At the path's end the acid is a salt, with its proton on N104, 3.5 Å from the halide.", "eV": {"HSE06-D3(BJ)": 0.57, "rev-vdW-DF2": 0.38, "RPBE": -0.33}, "zero_point_term_to_add_eV": {"r²SCAN+rVV10": -0.18}}], "notes": ["A separate search over sites and conformers found no product of this equation alone that lies more than 0.05 eV below this path's.", "No rate is given, since the barrier or the vibrations that were calculated don't support one.", "HSE06-D3(BJ)'s exact exchange is on VASP's coarser grid (PRECFOCK = Fast). "], "states": {"about": "All of these are r²SCAN+rVV10's, unless a key names another method. An atom's number is its place in the cell, and a bonded neighbour is any atom within about 1.3 times the sum of the covalent radii, which at a saddle can be a mere contact. Energies count from the surface before the step, with any arriving gas far away. An imaginary wavenumber is from DFT's curvature along a direction that the optimiser's model gave, so its size is roughly a lower limit. Stiff vibrations are the harmonic ones above 1300 cm⁻¹, of the atoms around the reacting bonds alone. A slab's gap and edges are those of the whole thin slab at its k-points, surface states and underside included, so they aren't the material's own. Where a molecule has no bound empty level, its LUMO is a state of its box. The dipole is the whole cell's, and is positive where its positive end is on top. Bader's charges are from VASP's smooth valence density, in basins that critic2 found, and in tests lay up to 0.23 e from those of our DFT code (about 6% of Si's, and 10% of H's). ", "in_order": [{"state": "the surface before the step", "is": "a minimum", "lengths_Å": {"N134–H137": 1.01, "H137–N104": 3.8}, "stiff_vibrations_per_cm": [1527, 3393, 3502, 3603], "bonded_neighbours_Å": {"N104": "H128 1.02, Si68 1.71, Si91 1.71", "N134": "H140 1.01, H137 1.01, Si86 1.73", "H137": "N134 1.01"}, "bader_charges_e": {"N104": -2.02, "N134": -1.65, "H137": 0.41}, "gap_eV": {"r²SCAN+rVV10": 3.7, "HSE06-D3(BJ)": 4.14}, "band_edges_from_the_vacuum_eV": {"r²SCAN+rVV10": {"highest_filled": -4.24, "lowest_empty": -0.54}, "HSE06-D3(BJ)": {"highest_filled": -4.87, "lowest_empty": -0.73}}, "dipole_e_Å": 0.75}, {"state": "the arriving gas", "is": "a molecule of GeBr₄", "lengths_Å": {"Ge160–Br162": 2.28}, "bonded_neighbours_Å": {"Ge160": "Br163 2.28, Br164 2.28, Br161 2.28, Br162 2.28", "Br162": "Ge160 2.28"}, "bader_charges_e": {"Ge160": 1.51, "Br162": -0.38}, "homo_lumo_gap_eV": {"r²SCAN+rVV10": 3.99, "HSE06-D3(BJ)": 4.88}}, {"state": "the adsorbed complex", "is": "a minimum off the path, the lowest that was found with the gas whole, which may lie at another site", "energy_eV": -0.46, "lengths_Å": {"Ge160–Br162": 2.3, "Br162–H155": 2.75, "Br162–H137": 3.08}, "stiff_vibrations_per_cm": [1527, 3398, 3500, 3598], "bonded_neighbours_Å": {"H137": "N134 1.01", "H155": "N152 1.01", "Ge160": "Br161 2.27, Br164 2.28, Br163 2.29, Br162 2.30", "Br162": "Ge160 2.30"}, "bader_charges_e": {"H137": 0.42, "H155": 0.44, "Ge160": 1.49, "Br162": -0.39, "sum over the atoms from the gas": -0.01}, "gap_eV": {"r²SCAN+rVV10": 0.58, "HSE06-D3(BJ)": 1.49}, "dipole_e_Å": 0.63}, {"state": "the path's start", "is": "a minimum", "energy_eV": -0.36, "lengths_Å": {"Ge160–N134": 1.87, "N134–H137": 1.68, "Ge160–Br162": 2.46, "H137–Br162": 3.27, "H137–N104": 1.07}}, {"state": "the saddle", "is": "a saddle", "energy_eV": 0.17, "lengths_Å": {"Ge160–N134": 1.81, "N134–H137": 2.3, "Ge160–Br162": 3.42, "H137–Br162": 3.79, "H137–N104": 1.02}, "angles_deg": {"H137–N134–Ge160": 139, "Br162–Ge160–N134": 68}, "imaginary_wavenumber_per_cm": 234, "stiff_vibrations_per_cm": [1310, 1581, 2982, 3418, 3499], "bonded_neighbours_Å": {"N104": "H137 1.02, H128 1.05, Si68 1.82, Si91 1.85", "N134": "H140 1.01, Si86 1.75, Ge160 1.81", "H137": "N104 1.02", "Ge160": "N134 1.81, Br164 2.28, Br163 2.30, Br161 2.33", "Br162": "none"}, "bader_charges_e": {"N104": -1.79, "N134": -1.68, "H137": 0.45, "Ge160": 1.7, "Br162": -0.74}, "gap_eV": {"r²SCAN+rVV10": 2.4, "HSE06-D3(BJ)": 3.36}, "dipole_e_Å": -0.53}, {"state": "the path's end", "is": "a minimum", "energy_eV": -0.48, "lengths_Å": {"Ge160–N134": 1.83, "N134–H137": 1.87, "Ge160–Br162": 3.48, "H137–Br162": 3.49, "H137–N104": 1.05}, "stiff_vibrations_per_cm": [1574, 2989, 3074, 3227], "bonded_neighbours_Å": {"N104": "H128 1.03, H137 1.05, Si68 1.82, Si91 1.84", "N134": "H140 1.04, Si86 1.76, Ge160 1.83", "H137": "N104 1.05", "Ge160": "N134 1.83, Br163 2.29, Br161 2.30, Br164 2.30", "Br162": "none"}, "bader_charges_e": {"N104": -1.81, "N134": -1.73, "Ge160": 1.69, "Br162": -0.73}, "gap_eV": {"r²SCAN+rVV10": 2.41, "HSE06-D3(BJ)": 3.38}}, {"state": "the surface after the step", "is": "a minimum", "lengths_Å": {"Ge160–N134": 1.77}, "stiff_vibrations_per_cm": [3044, 3287], "bonded_neighbours_Å": {"N104": "H128 1.03, Si68 1.72, Si91 1.72", "N134": "H140 1.04, Si86 1.75, Ge160 1.77", "Ge160": "N134 1.77, Br163 2.30, Br164 2.31, Br161 2.31"}, "bader_charges_e": {"N104": -2.0, "N134": -1.75, "Ge160": 1.7}, "gap_eV": {"r²SCAN+rVV10": 1.93, "HSE06-D3(BJ)": 2.86}, "band_edges_from_the_vacuum_eV": {"r²SCAN+rVV10": {"highest_filled": -4.9, "lowest_empty": -2.97}, "HSE06-D3(BJ)": {"highest_filled": -5.51, "lowest_empty": -2.65}}, "dipole_e_Å": 0.21}, {"state": "the leaving gas", "is": "a molecule of HBr", "lengths_Å": {"H137–Br162": 1.42}, "stiff_vibrations_per_cm": [2647], "bonded_neighbours_Å": {"H137": "Br162 1.42", "Br162": "H137 1.42"}, "bader_charges_e": {"H137": 0.13, "Br162": -0.13}, "homo_lumo_gap_eV": {"r²SCAN+rVV10": 6.78, "HSE06-D3(BJ)": 7.31}}]}, "structures": {"about": "Positions in Å of the reacting groups and the atoms that hold them, with the vacuum along +z. The slab is periodic in its plane, so two bonded atoms may be printed a cell apart. The minima and saddles are r²SCAN+rVV10's.", "the path's start": "Si68 2.71 7.43 11.52; Si86 1.47 9.83 13.05; Si91 1.11 5.12 13.03; N104 2.24 6.55 13.02; H128 3.10 6.26 13.53; N134 1.52 8.77 14.46; H137 1.88 7.32 13.67; H140 0.52 8.56 14.56; Ge160 1.99 8.96 16.26; Br161 -0.25 10.03 16.77; Br162 4.21 8.00 15.86; Br163 1.33 7.06 17.48; Br164 3.00 10.84 17.29", "the saddle": "Si68 2.71 7.45 11.50; Si86 1.48 9.88 13.07; Si91 1.11 5.03 13.02; N104 2.10 6.59 12.97; H128 2.80 6.70 13.75; N134 1.68 9.03 14.58; H137 1.33 7.21 13.23; H140 1.32 8.08 14.64; Ge160 1.66 9.43 16.35; Br161 -0.24 10.64 16.96; Br162 4.34 7.47 15.51; Br163 1.29 7.47 17.48; Br164 3.38 10.65 17.22", "the path's end": "Si68 2.70 7.44 11.51; Si86 1.50 9.86 13.05; Si91 1.10 5.07 13.02; N104 2.17 6.56 13.02; H128 3.01 6.43 13.60; N134 1.85 8.91 14.47; H137 1.66 7.27 13.59; H140 2.83 8.58 14.56; Ge160 1.48 9.21 16.23; Br161 -0.49 10.34 16.66; Br162 4.46 7.51 15.67; Br163 1.18 7.24 17.37; Br164 3.03 10.55 17.29"}, "notes_on_the_results": {"doubts": ["At the path's start N134–H137 parted already. No saddle was located for that, and one may lie higher.", "At the saddle none of the step's own bonds is clearly forming or breaking: each is either well beyond a bond's length or little changed by the unstable mode, in which H140 moves most. So it's either a very loose saddle or that of another motion on the way, such as a group's turning. Values that rest on it are this path's, and a better path may lie lower."]}, "run_times": ["search for the step's paths with the learned potential PET-MAD and D3(BJ) (164 atoms): 21,131 s on 16 vCPUs (AMD EPYC).", "first guesses at the step's saddles with the learned potential PET-MAD and D3(BJ) (164 atoms): 1,032 s on 16 vCPUs (AMD EPYC).", "searches for saddles and their ends with a learned potential, and not DFT, 3 runs (164 atoms): 15 to 390 s each on one shared H100.", "relaxations with a learned potential, and not DFT, 2 runs (162 to 164 atoms): 19 to 29 s each on one shared H100.", "checks of the proposed structures with the learned potential PET-MAD and D3(BJ), 2 runs (164 atoms): 47 to 1,361 s each on 8 vCPUs (AMD EPYC).", "search for the lowest product with the learned potential PET-MAD and D3(BJ) (164 atoms): 420 s on 16 vCPUs (AMD EPYC).", "single points of a molecule or a capped cluster in HSE06-D3(BJ), ωB97M-V, r²SCAN+rVV10, in a triple-zeta basis, in PySCF, 2 runs (5 to 17 atoms): 57 to 83 s each on 8 vCPUs (AMD EPYC, Intel Xeon)."]}